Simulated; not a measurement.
{"formula": "AlCrO2Cl2", "space_group": "Pmm2", "property": "effective masses", "method": {"name": "r²SCAN+U+rVV10 without spin–orbit coupling or phonons, as the bare bands' conductivity masses, averaged over each edge's carriers at 300 K", "program": "The DFT code and BoltzTraP2 26.3.1"}, "notes": ["The layers lie in the ab plane.", "A carrier's mass is the harmonic mean over directions.", "The distance to the next band is the least at one k-point, among the states within 0.1 eV of the edge.", "The moments are held in their order, which a real crystal may have lost at 300 K. Another order, even of nearly the same energy, can halve or double a heavy mass.", "Values are capped at 50 mₑ. A heavier mass is only rough, and the interpolation's noise can make it far too light.", "The magnetic cell is 4 times as large as the crystal's primitive cell. That folds the bands, so the next band can be the same one, brought from another wavevector.", "These masses can depend strongly on the U, and with the same U two codes differed by a quarter in one of our tests. Real carriers in such a crystal may hop as small polarons, which are left out.", "The remaining notes are on the crystal's structure and ground state.", "In our tests on oxides, the gap in r²SCAN with a U missed measured ones by 0.5 eV on average, and was about as often too wide as too narrow.", "r²SCAN+U+rVV10 can choose the wrong magnetic order, or give one to a crystal that really has none."], "caution": "Some of these results are doubtful; see the notes after them.", "structure": {"cell": {"a": 3.147, "b": 3.757, "c": 7.758}, "sites": [["Al", "1a", 0, 0, 0], ["Cr", "1d", 0.5, 0.5, 0.2139], ["O", "1b", 0, 0.5, 0.0485], ["O", "1c", 0.5, 0, 0.1502], ["Cl", "1b", 0, 0.5, 0.433], ["Cl", "1c", 0.5, 0, 0.7836]], "relaxed_in": "r²SCAN+U+rVV10 (U = 1 eV on Cr)", "starting_structure": "a calculated one from the Open Quantum Materials Database"}, "values": {"electron_mass_mₑ": 3.4, "electron_masses_by_direction_mₑ": {"along b": 1.3, "along c": 14, "along a": 24}, "electron_mass_within_layers_mₑ": 2.5, "electron_density_of_states_mass_mₑ": 5.2, "effective_density_of_conduction_states_at_300_K_per_cm3": 3e+20, "distance_to_the_next_conduction_band_of_its_spin_eV": 0.0, "hole_mass_mₑ": 1.4, "hole_masses_by_direction_mₑ": {"along b": 0.47, "along c": "over 50", "along a": "over 50"}, "hole_mass_within_layers_mₑ": 0.94, "hole_density_of_states_mass_mₑ": 4.8, "effective_density_of_valence_states_at_300_K_per_cm3": 2.6e+20, "distance_to_the_next_valence_band_of_its_spin_eV": 0.32}, "ground_state": {"method": "r²SCAN+U+rVV10", "program": "dft", "energy_above_hull_meV_per_atom": 90, "magnetic_order": "antiferromagnetic"}, "notes_on_the_results": {"notes": ["Holes: 0.47 mₑ along b, 350 along c and 1200 along a, with a harmonic mean of 1.41. Within the layers the mass runs from 0.47 mₑ along b to 1200 along a, with a harmonic mean of 0.94, or 0.93 with the heavier counted as 50. Their density-of-states mass, with all bands and valleys, is 4.79 mₑ. At the edge's own wavevector, the next band of its spin lies 0.34 eV lower. Among the states within 0.1 eV of the edge, that vertical distance falls to about 0.32 eV."], "on_the_method": {"known_error": "We have no test on magnets or on bands as narrow as its electrons', whose masses depend strongly on the functional and the U, and whose real carriers often hop as small polarons."}}, "run_times": {"this_property": ["r²SCAN+U+rVV10 single point with band energies, 5 runs (24 atoms, 112 k-points, spin-polarised): from 20 s (bands at 40 k-points) to 2.6 min (bands at 320 k-points) on 16 vCPUs, summing to 6.8 min.", "BoltzTraP2, band interpolation and Boltzmann transport (24 atoms, 12 bands, 389 irreducible k-points): 6 s on 4 vCPUs (AMD EPYC).", "Together these used 1.8 vCPU-hours."]}}